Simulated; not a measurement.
{"formula": "C16H16I2O14Zn2", "space_group": "C2", "property": "band gap under pressure", "method": {"name": "r²SCAN+rVV10, from cells of slightly less and more volume with the shape and atoms relaxed, at 0 K", "program": "dft", "known_error": "In our tests of r²SCAN on nine mostly stiff crystals without moments, the gap's dE/d ln V was on average 1.0 eV from the measured one and its dE/dP 7 meV per GPa, though a soft crystal's error per GPa can be many times that."}, "notes": ["The slopes leave out spin–orbit coupling, which can change them.", "The remaining notes are on the crystal's structure and ground state.", "The gap in r²SCAN+rVV10 is typically 20 to 30% too narrow, by our tests."], "structure": {"cell": {"a": 10.79, "b": 9.592, "c": 11.205, "beta": 98.89}, "sites": [["Zn", "2a", 0, 0.0063, 0], ["Zn", "2a", 0, 0.4265, 0], ["H", "4c", 0.0567, 0.8098, 0.3663], ["H", "4c", 0.1052, 0.1, 0.7731], ["H", "4c", 0.1141, 0.6718, 0.0384], ["H", "4c", 0.147, 0.3261, 0.8503], ["H", "4c", 0.1706, 0.5891, 0.1523], ["H", "4c", 0.1624, 0.1868, 0.6785], ["H", "4c", 0.1752, 0.0171, 0.3066], ["H", "4c", 0.2142, 0.455, 0.9213], ["C", "4c", 0.0268, 0.7453, 0.6463], ["C", "4c", 0.0452, 0.6505, 0.5568], ["C", "4c", 0.0835, 0.8517, 0.8486], ["C", "4c", 0.1126, 0.7583, 0.7518], ["C", "4c", 0.1522, 0.5667, 0.5763], ["C", "4c", 0.1756, 0.1978, 0.1273], ["C", "4c", 0.2214, 0.6775, 0.7673], ["C", "4c", 0.2407, 0.5805, 0.6797], ["O", "4c", 0.0127, 0.9575, 0.8209], ["O", "4c", 0.0956, 0.5969, 0.0924], ["O", "4c", 0.1076, 0.3019, 0.1313], ["O", "4c", 0.133, 0.4152, 0.8886], ["O", "4c", 0.1254, 0.8254, 0.9572], ["O", "4c", 0.1692, 0.1697, 0.764], ["O", "4c", 0.1621, 0.1032, 0.0469], ["I", "4c", 0.1813, 0.4178, 0.4461]], "relaxed_in": "r²SCAN+rVV10", "starting_structure": "a measured one from the Crystallography Open Database"}, "values": {"gap_slope_with_pressure_meV_per_GPa": -101, "gap_slope_with_log_volume_eV": 1.76, "least_direct_gap_slope_with_log_volume_eV": 1.54, "hydrostatic_bulk_modulus_GPa": 17.4}, "ground_state": {"method": "r²SCAN+rVV10", "program": "dft", "energy_above_hull_meV_per_atom": 155, "band_gap_eV": 3.48, "band_gap_with_spin_orbit_eV": 3.4, "magnetic_order": "none"}, "notes_on_the_results": {"notes": ["With 2% less and more volume (steps of 0.02 in ln V), and the shape and atoms relaxed, the pressure changes by +0.38 and −0.32 GPa, which is a bulk modulus of 17.4 GPa. Each 1% of volume changes a by 0.30%, b by 0.38% and c by 0.40%, and the angles too.", "The r²SCAN+rVV10 gap changes by −36 meV when squeezed and by +34 meV when stretched, so dE/d ln V is 1.76 eV and dE/dP is −101.0 meV per GPa.", "The least direct gap changes by −32 meV when squeezed and by +30 meV when stretched, so its dE/d ln V is 1.54 eV and its dE/dP is −88.5 meV per GPa."]}, "run_times": {"this_property": ["r²SCAN+rVV10 relaxation in a fixed cell, 9 runs (50 atoms, 75 k-points): from 36 s (1 step) to 2.3 min (8 steps) on 16 vCPUs, summing to 13 min.", "r²SCAN+rVV10 single point with band energies, 3 runs (50 atoms, 16 k-points): from 14 s (bands at 16 k-points) to 19 s (bands at 28 k-points) on 16 vCPUs (AMD EPYC), summing to 48 s.", "Together these used 3.6 vCPU-hours."]}}